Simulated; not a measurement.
{"formula": "C10H10N2O6", "space_group": "P2_1/c", "property": "refractive index and optical absorption", "method": {"name": "r²SCAN+rVV10 by independent particles, moved to HSE06's gap, without excitons, local fields, phonons or spin–orbit coupling", "program": "dft", "known_error": "In our tests on three crystals of molecules or rare-gas atoms the refractive index was 6 to 9% too high, partly because their relaxed cells are denser than the measured ones."}, "notes": ["Local fields, which are strong in a molecule or a molecular ion, would lower the index most along its bonds, and can halve the birefringence, though they hardly changed a carbonate's.", "The onsets rest on HSE06's gap, which is too narrow in such crystals, and leave out excitons, which lower a real edge and so take back much of that error, or reverse it. In our two tests, that gap lay 0.3 and 0.4 eV above the measured edge of absorption."], "caution": "The crystal's structure or ground state is in some doubt; see the notes after the results.", "values": {"refractive_index_at_long_wavelengths": 1.82, "electronic_permittivity": 3.31, "refractive_index_at_589_nm": 1.91, "refractive_index_at_589_nm_by_polarisation": {"perpendicular to the ab plane": 1.59, "along b": 1.74, "along a": 2.32}, "birefringence_at_long_wavelengths": 0.589, "birefringence_at_589_nm": 0.729, "abbe_number": null, "onset_of_direct_absorption_at_1_per_μm_eV": 2.75, "onset_above_band_gap_eV": 0.18, "onset_of_direct_absorption_at_10_per_μm_eV": 3.62, "direct_absorption_at_589_nm_per_μm": 0, "efficiency_of_an_ideal_solar_cell_0.5_μm_thick_by_direct_absorption_percent": 8.2}, "structure": {"cell": {"a": 11.871, "b": 6.274, "c": 6.59, "beta": 93.85}, "sites": [["C", "4e", 0.0208, 0.215, 0.0727], ["C", "4e", 0.0857, 0.6351, 0.4325], ["C", "4e", 0.1119, 0.0878, 0.009], ["C", "4e", 0.3815, 0.0184, 0.431], ["C", "4e", 0.44, 0.6928, 0.9515], ["H", "4e", 0.039, 0.1235, 0.6223], ["H", "4e", 0.245, 0.6699, 0.3899], ["H", "4e", 0.3099, 0.0152, 0.5269], ["H", "4e", 0.3451, 0.0333, 0.2745], ["H", "4e", 0.4171, 0.1508, 0.9649], ["O", "4e", 0.1702, 0.7458, 0.3688], ["O", "4e", 0.2105, 0.1487, 0.0109], ["O", "4e", 0.3844, 0.642, 0.407], ["N", "4e", 0.4521, 0.2006, 0.4843]], "relaxed_in": "r²SCAN+rVV10", "starting_structure": "a measured one from the Crystallography Open Database"}, "ground_state": {"method": "r²SCAN+rVV10", "program": "dft", "energy_above_hull_meV_per_atom": 226, "magnetic_order": "none"}, "notes_on_the_results": {"notes": ["Every transition is moved up by 0.81 eV, which makes the least direct gap 2.58 eV, as in HSE06. That is also its band gap, to within 0.02 eV.", "The transition across r²SCAN+rVV10's least direct gap, at Γ, is forbidden or nearly so: its Kane energy 2|p|²/m is under 0.01 eV. The first transition at that point whose mean Kane energy is 1 eV or more lies 1.23 eV higher.", "Some polarisation reaches 1 per μm at 2.66 eV, and at 2.83 eV all of them do, a spread of 0.17 eV. The first polarisation lies at 42° from a and the last at 32° from a, 74° apart.", "Up to 10 eV, the mean ε₂, smoothed by 0.1 eV, has peaks of 6.1 at 3.9 eV, 4.6 at 6.6 eV and 1.8 at 9.8 eV.", "The mean index rises by 0.1104 from 656 to 486 nm, for an Abbe number of 8.3, which doesn't count, since the crystal absorbs at or near those wavelengths.", "Sunlight (AM1.5G) offers 5.3 mA/cm² above the band gap of 2.57 eV, of which a film 500 nm thick on a mirror, with no reflection at its front, absorbs 3.9. With only the radiative loss of a perfect absorber with that gap, a film's efficiency would be 8.2%.", "The remaining notes are on the crystal's structure and ground state.", "Another structure of this formula, a measured one (COD 2223524) in space group P2_1/c too, made of separate C₅H₅O₃N molecules, lies 43 meV per atom below the crystal.", "In our tests on crystals of molecules, so narrow a gap in r²SCAN+rVV10 was typically 25 to 40% narrower than HSE06's, which may itself be too narrow."]}, "run_times": {"this_property": ["HSE06 single point with band energies (56 atoms, 18 k-points, bands at 6 k-points): 34 s on 16 vCPUs (Intel Xeon).", "r²SCAN+rVV10 single point with independent-particle optics (56 atoms, 36 k-points, 18-point k-mesh for the optics, 222 bands, k·p interpolation between the k-points): 30 s on 16 vCPUs (Intel Xeon).", "r²SCAN+rVV10 single point with independent-particle optics (56 atoms, 36 k-points, 1 k-point for the optics, 71 empty bands): 23 s on 16 vCPUs (Intel Xeon).", "Together these used 23 vCPU-minutes."]}}